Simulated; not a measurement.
{"formula": "La3ZnAlS7", "space_group": "P6_3", "property": "point defect", "of": {"defect": "F on S's site", "site": ["S", "6c", 0.1037, 0.5831, 0.2723]}, "method": {"name": "r²SCAN supercell at one k-point, searched from several starting structures in PBEsol, corrected for its size, and set against HSE06's band edges", "program": "VASP 6.6.1, with our DFT code for the band edges and the permittivity, and pydefect 0.10.1 for the correction"}, "notes": ["Charges from +1 to −1 were calculated, in a supercell of 48 atoms whose images lie 10.3 Å apart. There, at one mean-value k-point, away from Γ, VASP relaxed twelve defect structures with PBEsol, and then, with r²SCAN, the best at each charge that the defect held. A relaxation stops, often at its first step in the second functional, once it is predicted to gain under 4 meV more in the first or 8 meV in the second, and that gain is counted. One that runs out of steps may have up to 50 meV left. The size correction (after Kumagai and Oba) uses a static permittivity of 14.9 to 16.4 by axis. Of three sites it is on the one that is lowest at a charge of +1, by 0.40 and 0.79 eV in PBEsol. Its other charges were started only there, and on another site its levels may differ.", "The remaining notes are on the crystal's structure and ground state.", "The gap in r²SCAN is typically 20 to 30% too narrow, by our tests."], "caution": "Some of these results are doubtful; see the notes after them.", "structure": {"cell": {"a": 10.277, "c": 6.118}, "sites": [["La", "6c", 0.1377, 0.3752, 0], ["Zn", "2a", 0, 0, 0.0635], ["Al", "2b", "1/3", "2/3", 0.4189], ["S", "2b", "1/3", "2/3", 0.7827], ["S", "6c", 0.0927, 0.2486, 0.5334], ["S", "6c", 0.1037, 0.5831, 0.2723]], "relaxed_in": "r²SCAN", "starting_structure": "a calculated one from the Materials Project"}, "values": {"host_band_gap_eV": 3.31, "stable_charges": null, "transition_levels": [{"charges": "+1/0", "above_valence_band_eV": null, "below_conduction_band_eV": null}, {"charges": "0/-1", "above_valence_band_eV": null, "below_conduction_band_eV": null}], "formation_energy_with_fermi_level_at_valence_band_top_eV": {"+1": -1.32, "0": null, "-1": 4.14}, "formation_energy_with_fermi_level_in_mid_gap_eV": null, "growth_for_these_energies": {"favours_the_defect": "most", "chemical_potentials_from_elements_at_0_K_eV": {"F": -5.06, "S": -1.95}, "in_equilibrium_with": ["the phases into which the crystal would decompose, in its place", "solid La₂S₃ from the Materials Project", "solid ZnS from the Materials Project", "solid LaZn₁₃ from the Materials Project", "solid LaSF from the Materials Project"]}, "unpaired_electrons": {"+1": 0, "0": 1, "-1": 0}}, "ground_state": {"method": "r²SCAN", "program": "our DFT code", "energy_above_hull_meV_per_atom": 7, "magnetic_order": "none"}, "notes_on_the_results": {"notes": ["Aligned by the mean electrostatic potential, HSE06's valence-band top lies 0.37 eV below r²SCAN's, and its conduction-band bottom 0.20 eV above r²SCAN's, whose gap is 2.73 eV with the supercell's settings. Unless it is said below, a deep level stays put while those edges move, so its depth changes by that edge's shift.", "At a charge of +1, it has 1 Al at 1.78 Å and 2 La at 2.70 to 3.00 Å, where S had 1 Al at 2.25 Å and 3 La at 2.87 to 3.06 Å (of which 1 La is now 3.81 Å away), and lies 0.6 Å off the site. At a charge of −1, it has 1 Al at 1.79 Å and 2 La at 2.65 to 2.97 Å, where S had 1 Al at 2.25 Å and 3 La at 2.87 to 3.06 Å (of which 1 La is now 3.87 Å away), and lies 0.6 Å off the site. At a charge of 0 the defect has the localised electron. It is shared by two Zn, which close from 3.06 to 2.45 Å and hold 24% and 23% of its orbital.", "These energies put the crystal 7 meV per atom above its competing phases of other formulas, which is within the functional's error, so it is taken as level with them, which narrows the chemical potentials' range or fixes them.", "The following capture's numbers are only for information, and aren't settled, since the energy of one of its two charges isn't. At a charge of 0 the defect can capture a hole from the valence-band top, which frees 2.65 eV. The atoms then move, by 4.2 amu^½ Å in mass-weighted distance, and give 0.80 eV to phonons, so the emission peaks at 1.85 eV. Of that relaxation, 0.15 eV is the correction for the cell's size, mostly for the ions' polarisation beyond it. The motion and its forces are only those within the cell. By the forces that set off that motion, the phonons' mean energy is 27 meV, and so the Huang–Rhys factor is 30. That makes the band 0.34 eV wide at half its height in the cold, and 0.50 eV at 300 K. The two states' parabolas cross 1.1 eV up, which is the classical barrier to capture without light. Any error in HSE06's gap passes into these energies.", "Much of the conduction-band bottom lies on La, whose 4f levels r²SCAN misplaces, so the defect's levels are less sure than usual.", "At a charge of 0 the electron is loosely trapped. In our tests such ones came out up to 1.1 eV deeper than in HSE06, so that charge's energy and levels aren't settled. That charge may be the lowest in mid-gap, so the energy there isn't settled.", "These numbers aren't settled, and are only for information. The charges that came out stable are +1, 0 and −1. With the Fermi level at the valence-band top, the formation energy came out at 1.33 eV at a charge of 0. A localised carrier's energy is from an orbital of the distorted cell without it, and moves with its band edge from r²SCAN to HSE06. Counted from the valence-band top, the runs put the level (+1/0) at 2.65 eV and the level (0/−1) at 2.81 eV. In mid-gap the formation energy came out at 0.33 eV.", "F₂ is taken as no richer than at 1000 K and 1 bar, and all else is at 0 K. With the Fermi level less than 1.32 eV above the valence-band top its energy is below zero, so it would form until it had pushed the Fermi level back.", "Only the nearest neighbours are listed, so longer bonds may be left out. HSE06 often makes so wide a gap too narrow, by a few tenths of an eV or, in the widest, by over 2 eV, so levels may lie further from one edge or both than is given, and one just inside the true gap may be missed. The edges' error also passes into the formation energies of charged states, and of those with a shallow or localised carrier.", "The remaining notes are on the crystal's structure and ground state.", "The crystal's relaxation moved far from the starting structure."], "on_the_method": {"known_error": "Twenty donors' levels were 0.15 eV from measured ones on average, but the seven deeper than 0.1 eV were 0.4 off and the worst 1.4; formation energies were 0.5 eV off for Schottky and Frenkel pairs, nearly all in halides, and a like calculation of neutral oxygen vacancies was 0.8 eV off."}}, "run_times": {"this_property": ["Our DFT code, r²SCAN single point (24 atoms, 36 k-points): 20 s on 4 vCPUs (AMD EPYC).", "Our DFT code, HSE06 single point with band energies (24 atoms, 36 k-points, bands at 4 k-points): 4.5 min on 32 vCPUs (AMD EPYC).", "Our DFT code, r²SCAN single point with band energies (24 atoms, 45 k-points, bands at 4 k-points): 27 s on 4 vCPUs (AMD EPYC).", "Our DFT code, r²SCAN DFPT Γ-point phonons, permittivity and Born charges with their ground state (24 atoms, 45 k-points, further k-points of its own for the field's response): 2.3 min on 16 vCPUs (AMD EPYC).", "pydefect, finite-size charge corrections, 18 runs: 2 to 4 s each on 4 vCPUs (AMD EPYC), summing to 54 s.", "Its runs, timed or not, include those on the perfect crystal, and any on an element, but not those behind its hull of competing phases."]}}